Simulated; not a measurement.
{"formula": "KTlHgS2", "space_group": "P2/c", "property": "relaxed structure and formation energy", "method": {"name": "r²SCAN+rVV10", "program": "our DFT code"}, "notes": ["The values with spin–orbit coupling rest on a further run, with no atom moved. All the others leave it out. In our tests on six compounds, our DFT code and VASP differed by 0.01 eV per atom on average in the coupling's effect on the formation energy.", "The hull is built from a list of measured and predicted phases of these elements, in the same method. Most of those were relaxed by a learned potential and then loosely by DFT, which in a few left the potential's cell as it was.", "Without spin–orbit coupling, which lowers free atoms of Tl, Pb, Bi and Po, the cohesive energy is too high.", "Our list of phases has no other structure of this formula, so none was compared.", "The gap in r²SCAN+rVV10 is typically 20 to 30% too narrow, by our tests."], "caution": "Some of these results are doubtful; see the notes after them.", "structure": {"cell": {"a": 6.949, "b": 5.655, "c": 7.756, "beta": 90.42}, "sites": [["K", "2e", 0, 0.264, 0.25], ["Tl", "2f", 0.5, 0.0413, 0.25], ["Hg", "2b", 0.5, 0.5, 0], ["S", "4g", 0.2382, 0.2859, 0.6103]], "relaxed_in": "r²SCAN+rVV10", "before_relaxation": {"source": "a calculated one from the Alexandria database", "space_group": "P2/c", "cell": {"a": 7.208, "b": 6.35, "c": 8.376, "beta": 95}, "sites": [["K", "2e", 0, 0.4216, 0.25], ["Tl", "2f", 0.5, 0.0261, 0.25], ["Hg", "2b", 0.5, 0.5, 0], ["S", "4g", 0.259, 0.2718, 0.5592]]}}, "values": {"formation_energy_eV_per_atom": -0.614, "energy_above_hull_meV_per_atom": 78, "cohesive_energy_eV_per_atom": 2.65, "band_gap_eV": 1.67, "gap_is_direct": true, "least_direct_gap_eV": 1.67, "density_g_per_cm3": 5.54, "volume_Å3_per_atom": 30.48, "magnetic_order": "none", "formation_energy_with_spin_orbit_eV_per_atom": -0.604, "band_gap_with_spin_orbit_eV": 1.58, "least_direct_gap_with_spin_orbit_eV": 1.58, "dimensions_of_bonding": 3, "is_polar": false, "nearest_neighbours_Å": {"Hg–S": 2.35, "Tl–S": 2.81, "K–S": 3.23}, "neighbours": {"K": "6 S (2 at 3.23, 2 at 3.24 and 2 at 3.69 Å) and 2 Tl at 3.70 Å [KS₆ octahedron, uneven bonds, angles 65 to 110°]", "Tl": "2 S at 2.81 Å (98° apart) and 2 Hg at 3.24 Å [2 more S at 3.62 Å]", "Hg": "2 S at 2.35 Å (180° apart) and 2 Tl at 3.24 Å", "S": "1 Hg at 2.35 Å, 1 Tl at 2.81 Å (Hg–S–Tl 89°) and 3 K (1 at 3.23, 1 at 3.24 and 1 at 3.69 Å)"}, "shortest_distances_of_other_pairs_Å": {"Hg–Hg": 3.88, "Tl–Tl": 3.91}, "lowest_mixture_of_other_formulas": [{"formula": "K2Hg3S4", "space_group": "Pbcn", "share_of_atoms": 0.45, "formation_energy_eV_per_atom": -0.7, "structure_is_from": "the Materials Project"}, {"formula": "Tl2S", "space_group": "P3", "share_of_atoms": 0.3, "formation_energy_eV_per_atom": -0.418, "structure_is_from": "the Materials Project"}, {"formula": "K2HgS2", "space_group": "Pbcm", "share_of_atoms": 0.25, "formation_energy_eV_per_atom": -1.005, "structure_is_from": "the Materials Project"}], "energy_above_that_mixture_meV_per_atom": 78}, "notes_on_the_results": {"notes": ["DFT reaches this structure both by itself and after a learned potential has taken the relaxation's first steps. No distortion of lower symmetry was looked for, except any that an order of spins or orbitals brings, so the crystal may be unstable against one.", "The crystal's relaxation moved far from the starting structure.", "The crystal's strongest bonds, judged by their lengths, formed layers before its relaxation, and now form a three-dimensional network. A bond that joins them, Tl–Hg, has shortened from 3.67 to 3.24 Å.", "The formation energy is relative to bcc K, hcp Tl, solid Hg and orthorhombic S₈.", "No moments survive from a start with parallel spins.", "The band gap is direct, at the zone-boundary point k = (0.5, 0, 0). Here k is in the reciprocal axes of the conventional cell."], "on_the_method": {"known_error": "On compounds with a large volume per atom in our tests, it missed measured formation enthalpies by 0.06 eV per atom and volumes by 1.7% on average. Its competing phases and elements may have used any of our builds. Put on one zero, their energies agreed within 0.13 meV per atom in nine of ten, but about one magnetic run in fifty ended in another state."}}, "run_times": {"relaxation_and_ground_state": ["The learned potential PET-MAD, first guess at the structure, which DFT may not use (10 atoms): 13 s on 4 vCPUs (AMD EPYC).", "Our DFT code, r²SCAN+rVV10 single point, 4 runs (10 atoms): from 8 s (24 k-points) to 23 s (32 k-points, spin-polarised) on 4 vCPUs (Intel Xeon), summing to 66 s.", "Our DFT code, r²SCAN+rVV10 relaxation, 3 runs (10 atoms): from 4 s (36 k-points, 2 steps) to 17 s (3×3×3 k-mesh, 8 steps) on 16 vCPUs (Intel Xeon), summing to 35 s.", "Our DFT code, r²SCAN+rVV10 relaxation (10 atoms, 24 k-points, 2 steps): 8 s on 4 vCPUs (Intel Xeon).", "Our DFT code, r²SCAN+rVV10 single point with band energies (10 atoms, 36 k-points, bands at 92 k-points): 15 s on 16 vCPUs (Intel Xeon).", "Our DFT code, r²SCAN+rVV10 single point with band energies (10 atoms, 36 k-points, bands at 32 k-points): 14 s on 4 vCPUs (Intel Xeon).", "Our DFT code, r²SCAN+rVV10+SOC single point with band energies (10 atoms, 24 k-points, bands at 12 k-points): 9 s on 16 vCPUs (Intel Xeon).", "Together these used 22 vCPU-minutes."]}}